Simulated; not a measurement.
{"fragment": "cyclo[CH2CHCHCHCHCH]", "formula": "C6H7", "face": "C54-TiSi₂(131)", "about": "Part of a network of reactions for the thermal atomic layer deposition of TiSi2 on itself. The slab was cut from the crystal at rev-vdW-DF2's lattice (a = 4.805, b = 8.267, c = 8.541 Å), and is 7.5 Å thick, with its lowest 50% of atoms held and Si and Ti outermost. In rev-vdW-DF2 its surface energy is 10% above that of the lowest face that was tried, (111), at chemical potentials midway between those of the film's equilibria with its two neighbouring solids. In rev-vdW-DF2's tests of this slab with Cl, CO and an adatom, a finer k-mesh than the energies' moved an energy of adsorption by up to 0.01 eV (0.8%), a wider cell (where the site was the same) by 0.008 eV (0.5%), and more held layers by 0.01 eV (0.7%), where the percentages are of those energies' mean size. By rev-vdW-DF2's static energies this ending would take up more Si even at the film's Si-poor limit, so a lone fragment here binds to a face that would probably be partly covered. The film is taken to be this form of the crystal, though it may grow in another, or be amorphous.", "method": "Plane-wave PAW DFT. rev-vdW-DF2 made the structures and vibrations, from starts that learned potentials proposed, and r²SCAN+rVV10, optB88-vdW and RPBE are single points on those structures. optB88-vdW is close kin to rev-vdW-DF2, so their agreement shows little, and RPBE has no dispersion, so it binds large fragments too weakly. A star marks what is adsorbed. Each fragment is alone in its cell on a clean face, where a film that grows is crowded and rough. Energies are electronic, with no zero-point energy unless they say so. The slab is Ti24Si48, with its lowest 36 atoms held, in a cell of 1.11 nm² by 25 Å, with a dipole correction. Its k-mesh is 2×2 shifted for structures and 3×3 shifted for energies, which are extrapolated from a Gaussian smearing of 0.2 eV. Each energy had a search for lower electronic states. rev-vdW-DF2's also tested for a magnet, and the other methods have spin only where it found one. Free molecules and solids were relaxed in rev-vdW-DF2 too, in cells and meshes of their own, and each method has one cutoff for them and the slab. Atoms count as bonded within 1.22 times the sum of their covalent radii plus 0.1 Å, and hollows of different stacking aren't told apart. Wavenumbers are with the slab held still, so by the reduced mass the stretch of a bond to one of its atoms is too low, by up to about half where that atom is much the lighter.", "search": "The learned potential PET-MAD relaxed 112 starts, which were made by docking it at random sites. It then tried 96 changes to the lowest. Another learned potential relaxed 144 more starts. DFT relaxed 5 of the proposed structures.", "known_errors": ["Against 9 binding energies of H, O and small molecules on Ru, Rh and Ir, derived from measurements, the mean absolute error was 0.33 eV (29% of the mean size) in rev-vdW-DF2, 0.49 (43%) in r²SCAN+rVV10, 0.33 (29%) in optB88-vdW and 0.29 (25%) in RPBE. In rev-vdW-DF2, all of them were too strong. RPBE's error is mostly that of NH₃ and two alkanes, which it binds too weakly or not at all. In rev-vdW-DF2, 7 differences between them of over 0.2 eV (0.61 on average) were 25% off, and 100% had the right sign. So rev-vdW-DF2 missed our pass mark (0.2 eV and 25%, with differences under 50% off and 85% right in sign). Trends between faces are barely tested. No measured case had a halogen, a precursor or a large ligand, or was on Mo or a compound.", "A random 75 early fragments were searched again, about three times as hard and from another seed. In rev-vdW-DF2 that found a state over 0.1 eV lower (3% of a mean formation energy) in 6 of them, by at most 0.8 eV. The larger ones among them had had about 50 to 65 starts on PET-MAD, where later ones have 112."], "first_starts_that_became_something_else_on_PET-MAD": {"[CH]1[CH][CH]2[CH][CH]2[CH2]1*": 4, "cyclo[CCHCH2CHCHCH]* + H*": 2, "cyclo[CCH2CHCHCHCH]* + H*": 1}, "formation_energy_eV": {"reaction": "6 CH4(g) → cyclo[CH2CHCHCHCHCH]* + 8.5 H2(g)", "rev-vdW-DF2": 5.06, "r²SCAN+rVV10": 5.87, "optB88-vdW": 5.07, "RPBE": 7.25, "range": "2.19 eV, 38% of their mean size (0.81 eV without RPBE)", "signs": "agree"}, "in_rev-vdW-DF2": {"bonded": "C to 1 Ti (×3); C to 1 Si and 1 Ti; C to 1 Si", "bonds_to_the_slab_Å": {"C1–Ti(s)": [2.32], "C3–Ti(s)": [2.25], "C5–Si(s)": [2.22], "C5–Ti(s)": [2.58], "C10–Si(s)": [1.97], "C12–Ti(s)": [2.47]}, "own_bonds_Å": {"C1–C3": 1.41, "C3–C5": 1.47, "C5–C7": 1.53, "C7–C10": 1.53, "C1–C12": 1.41, "C10–C12": 1.51}, "bader_charge_e": -1.22, "bader_charges_e": {"C1": -0.13, "C3": -0.2, "C5": -0.35, "C7": 0.04, "C10": -0.54, "C12": -0.18}, "work_function_eV": {"clean": 4.38, "with_it": 4.07}, "d_band_centre_of_the_bonded_atoms_when_clean_eV": 0.95, "largest_move_of_a_slab_atom_Å": 0.2, "poses_and_their_eV_above_it_on_the_structures_mesh": [["C to 1 Ti (×3); C to 1 Si and 1 Ti; C to 1 Si", 0.0], ["C to 1 Ti (×3); C to 2 Ti; C to 1 Si", 0.06], ["C to 1 Ti (×3); C to 1 Si", 0.25]], "structure_Å": "C1 0.00 0.00 2.30; H2 0.54 -0.89 2.62; C3 0.70 1.21 2.08; H4 1.73 1.33 2.40; C5 -0.13 2.39 1.75; H6 0.42 3.32 1.93; C7 -1.51 2.33 2.41; H8 -1.37 2.23 3.50; H9 -2.08 3.26 2.23; C10 -2.25 1.11 1.86; H11 -3.20 0.93 2.38; C12 -1.36 -0.10 1.94; H13 -1.84 -1.07 2.09; Ti(s) 0.11 0.47 0.03; Si(s) -0.56 2.92 -0.36; Si(s) -2.66 1.61 0.00"}, "run_times": ["a search for a fragment's poses with the learned potential PET-MAD (85 atoms): 636 s on 16 vCPUs (AMD EPYC).", "relaxations with a learned potential, and not DFT (85 atoms): 20 s on one shared H100.", "rev-vdW-DF2 relaxation of a slab, 6 runs (72 to 85 atoms): 31 to 373 s each on 16 vCPUs (AMD EPYC, Intel Xeon).", "rev-vdW-DF2 single point on a slab, with a search for lower electronic states, 4 runs (72 to 85 atoms): 14 to 344 s each on 16 vCPUs (AMD EPYC, Intel Xeon).", "r²SCAN+rVV10 single point on a slab, with a search for lower electronic states, 2 runs (72 to 85 atoms): 101 to 104 s each on 16 vCPUs (AMD EPYC, Intel Xeon).", "optB88-vdW single point on a slab, with a search for lower electronic states, 2 runs (72 to 85 atoms): 31 to 40 s each on 16 vCPUs (AMD EPYC).", "RPBE single point on a slab, with a search for lower electronic states, 2 runs (72 to 85 atoms): 29 to 40 s each on 16 vCPUs (AMD EPYC, Intel Xeon).", "rev-vdW-DF2 force constants of an adsorbate by finite differences in the DFT code, 3 runs (85 atoms): 447 to 546 s each on 16 vCPUs (AMD EPYC, Intel Xeon)."]}